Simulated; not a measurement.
{"formula": "Rb2AgVS4", "space_group": "Fddd", "property": "the gap's shift by zero-point motion and by warming, and its slope", "method": {"name": "the gap with temperature, starting from the crystal as relaxed in r²SCAN+rVV10", "program": "VASP 6.6.1; our DFT code; the learned potential PET-OMAD", "settings": {"functional": "r2SCAN"}, "run_in": "r²SCAN", "in_general": "Second-order perturbation theory (Allen, Heine and Cardona, non-adiabatic) shifts the ground state's band edges by PBEsol's or r²SCAN's harmonic phonons, corrected for long polar waves. Thermal expansion comes from a learned potential, which relaxes the crystal itself, and its effect from the ground state's method. Anharmonicity, spin–orbit coupling and excitons are omitted. PBE's zero-point shifts mostly lie within 25% of measured ones (Miglio and others, 2020), and slopes are usually too gentle. A run that names no functional takes r²SCAN where the tool allows that for the crystal, and otherwise PBEsol. In our tests on 15 crystals, r²SCAN's zero-point shifts were 40% over measured ones at the median. PBEsol's shifts are ABINIT's or Quantum ESPRESSO 7.5's, with our own pseudopotentials. r²SCAN's are VASP's, from displaced supercells. Our scripts join the sums and work out α, the expansion, supercells' force constants and, outside ABINIT, the longest waves."}, "structure": {"origin_choice": 2, "cell": {"a": 5.784, "b": 13.261, "c": 22.892}, "sites": [["Rb", "16g", 0.125, 0.125, 0.4439], ["Ag", "8a", 0.125, 0.125, 0.125], ["V", "8b", 0.125, 0.125, 0.625], ["S", "32h", 0.0796, 0.2773, 0.9309]], "relaxed_in": "r²SCAN+rVV10", "starting_structure": "a measured one from the Crystallography Open Database"}, "values": {"zero-point_shift_of_the_gap_with_r²SCAN's_phonons_in_meV": null, "shift_of_the_gap_at_300_K_from_the_static_crystal's_with_r²SCAN's_phonons_in_meV": null, "change_of_the_gap_with_temperature_near_300_K_with_r²SCAN's_phonons_in_meV/K": null, "change_of_the_gap_with_temperature_near_300_K_at_a_fixed_lattice_with_r²SCAN's_phonons_in_meV/K": null, "zero-point_shift_of_the_gap_at_a_fixed_lattice_with_r²SCAN's_phonons_in_meV": null, "shift_of_the_gap_at_300_K_at_a_fixed_lattice_with_r²SCAN's_phonons_in_meV": null, "band_gap_at_300_K_with_r²SCAN's_phonons_in_eV": null, "Fröhlich_coupling_α_of_the_more_strongly_coupled_carrier_with_r²SCAN's_phonons": null}, "notes_on_the_results": {"notes": ["The gap with temperature, by the non-adiabatic theory of Allen, Heine and Cardona in VASP, with r²SCAN's electrons and harmonic phonons in the ground state's own cell: no result. In r²SCAN it has a phonon of next to no energy at Γ, so there are no harmonic vibrations to average over. So soft a mode depends on the functional and the meshes, and needn't mean that the crystal distorts."]}, "run_times": {"this_calculation": ["Our DFT code, r²SCAN single point (16 atoms, 40 k-points): 9 s on 4 vCPUs (AMD EPYC).", "Our DFT code, r²SCAN DFPT permittivity and Born charges with their ground state (16 atoms, 40 k-points, further k-points of its own for the field's response): 15 s on 16 vCPUs (AMD EPYC).", "The learned potential PET-OMAD, relaxation, and quasi-harmonic phonons in supercells (16-atom unit cell): 2.2 min on 4 vCPUs (AMD EPYC)."]}}